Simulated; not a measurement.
{"formula": "Ba2Pt4SnBi3", "space_group": "P-4m2", "property": "Mössbauer parameters", "of": {"nucleus": "119Sn"}, "method": {"name": "r²SCAN+rVV10", "program": "dft", "known_error": "In our tests its isomer shifts missed 27 measured ones by 0.12 mm/s on average, and its splittings were typically a quarter off, and too large for tin(II)."}, "notes": ["The parameters are for atoms at rest. Velocities are for the γ ray of 23.87 keV. The splitting has the sign of eQVzz, for the excited level's tabulated quadrupole moment Q of −132 mb (Stone, IAEA, INDC(NDS)-0833, 2021).", "The isomer shift is against CaSnO₃ or SnO₂, from the density at the nucleus by a straight line that is fitted to the measured shifts of 27 sites. How well it ranks similar crystals hasn't been tested.", "Spin–orbit coupling is left out, which can move the gradients at and beside Pt, Sn and Bi. In our tests it moved some heavy elements' by next to nothing, and Bi's in Bi₂Se₃ by over half."], "structure": {"cell": {"a": 4.879, "c": 10.719}, "sites": [["Ba", "2g", 0, 0.5, 0.2438], ["Pt", "1a", 0, 0, 0], ["Pt", "1b", 0.5, 0.5, 0], ["Pt", "2g", 0, 0.5, 0.6172], ["Sn", "1c", 0.5, 0.5, 0.5], ["Bi", "1d", 0, 0, 0.5], ["Bi", "2g", 0, 0.5, 0.8761]], "relaxed_in": "r²SCAN+rVV10", "starting_structure": "a calculated one from the Alexandria database"}, "values": {"sites": {"Sn": {"isomer_shift_mm_per_s": 1.93, "quadrupole_splitting_mm_per_s": 0.86, "Vzz_1e21_V_per_m2": -10.4, "asymmetry": 0, "Vzz_axis": "along c"}}}, "ground_state": {"method": "r²SCAN+rVV10", "program": "dft", "energy_above_hull_meV_per_atom": 34, "magnetic_order": "none"}, "notes_on_the_results": {"notes": ["By Löwdin's projections, Sn's valence shell holds 1.47 s and 2.69 p electrons, of which the p orbital along the axis of Vzz holds 1.02 electrons, and the two across it 0.84 each on average. These counts move charge from anions to cations, so they compare only between sites with like neighbours, and to about 0.03 electron. In our tests an imbalance of under 0.2 electron followed the gradient poorly. In a few test crystals an s electron was worth about +3.6 mm/s of shift, and a p electron −0.4."]}, "run_times": {"this_property": ["r²SCAN+rVV10 single point with electric field gradients, 2 runs (10 atoms): 18 s (726 k-points) and 30 s (1,568 k-points) on 16 vCPUs (AMD EPYC).", "r²SCAN+rVV10 single point (10 atoms, 384 k-points): 62 s on 4 vCPUs (AMD EPYC).", "Together these used 17 vCPU-minutes."]}}